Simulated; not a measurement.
{"formula": "Ti2Sn", "space_group": "I4/mmm", "property": "electric field gradients and quadrupole couplings", "method": {"name": "r²SCAN", "program": "dft", "known_error": "In our tests on 74 crystals, none a known magnet or with a U, 83 quadrupole couplings lay typically 10% from the measured ones, but small ones can be far off, and in four salts with nearly degenerate d orbitals Fe's Mössbauer splittings were mostly 1.6 to 3 times too large."}, "notes": ["The gradients are for atoms at rest. Vzz is the tensor's principal value of largest size. A coupling is the size of eQVzz/h, for the isotope's tabulated quadrupole moment Q (Stone, IAEA, INDC(NDS)-0833, 2021).", "Spin–orbit coupling is left out, which can move the gradients at and beside Sn. In our tests it moved some heavy elements' by next to nothing, and Bi's in Bi₂Se₃ by over half.", "The gradients are those of the magnetic state, whose order, uneven filling of the orbitals or slight distortion can give a site a gradient or an asymmetry that the structure's symmetry forbids. Where it makes a site's atoms differ, the largest is given. An NQR line leaves out the hyperfine field of that order, which would split it."], "caution": "Some of these results are doubtful; see the notes after them.", "values": {"sites": {"Ti": {"Vzz_1e21_V_per_m2": -0.55, "asymmetry": 0.93, "Vzz_axis": "along c (along its bonds to Sn and Ti)", "isotope": "49Ti", "quadrupole_coupling_size_MHz": 3.29, "highest_NQR_line_MHz": 0.639}, "Sn": {"Vzz_1e21_V_per_m2": -6.93, "asymmetry": 0.4}}}, "structure": {"cell": {"a": 3.47, "c": 9.144}, "sites": [["Ti", "4e", 0, 0, 0.3288], ["Sn", "2a", 0, 0, 0]], "relaxed_in": "r²SCAN", "starting_structure": "a calculated one from the Alexandria database"}, "ground_state": {"method": "r²SCAN", "program": "dft", "energy_above_hull_meV_per_atom": 45, "magnetic_order": "antiferromagnetic"}, "notes_on_the_results": {"notes": ["At Sn, a coarser mesh of k-points may change the gradient by up to a quarter, or by 0.04 × 10²¹ V/m² where it is small.", "Where the asymmetry is near 1, Vzz's sign and axis say little.", "The remaining notes are on the crystal's structure and ground state.", "The crystal lies 45 meV per atom above another structure of this formula, a measured one (COD 1527932) in space group P6_3/mmc.", "DFT often gives a metal weak moments that the real one lacks, so this one's may not be real.", "In its magnetic order, a distortion strains the crystal by up to 0.8%, which is averaged out in the structure that is given."]}, "run_times": {"this_property": ["r²SCAN single point with electric field gradients, 2 runs (6 atoms, spin-polarised): 31 s (1,800 k-points) and 38 s (3,456 k-points) on 16 vCPUs."]}}